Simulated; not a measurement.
{"formula": "La2RuIr3", "space_group": "P6_3/mmc", "property": "Mössbauer parameters", "of": {"nucleus": "99Ru"}, "method": {"name": "r²SCAN", "program": "dft", "known_error": "In our tests its isomer shifts missed 11 measured ones by 0.06 mm/s on average, of a range of 1.9."}, "notes": ["The parameters are for atoms at rest. Velocities are for the γ ray of 89.4 keV. The coupling is eQVzz, for the excited level's tabulated quadrupole moment Q of +231 mb (Stone, IAEA, INDC(NDS)-0833, 2021).", "The isomer shift is against Ru metal, from the density at the nucleus by a straight line that is fitted to the measured shifts of 11 sites. Four of those are complex ions, which we calculated in salts of our own choice. We haven't compared this nucleus's calculated couplings with measured ones.", "Spin–orbit coupling is left out, which can move the gradients at and beside Ir. In our tests it moved some heavy elements' by next to nothing, and Bi's in Bi₂Se₃ by over half."], "values": {"sites": {"Ru": {"isomer_shift_mm_per_s": -0.06, "quadrupole_coupling_mm_per_s": -0.3, "Vzz_1e21_V_per_m2": -3.87, "asymmetry": 0, "Vzz_axis": "along c"}}}, "structure": {"cell": {"a": 5.454, "c": 8.843}, "sites": [["La", "4f", "1/3", "2/3", 0.069], ["Ru", "2a", 0, 0, 0], ["Ir", "6h", 0.8332, 0.6664, 0.25]], "relaxed_in": "r²SCAN", "starting_structure": "a guess, made by putting other elements into a known structure and scaling its cell"}, "ground_state": {"method": "r²SCAN", "program": "dft", "energy_above_hull_meV_per_atom": 43, "magnetic_order": "none"}, "notes_on_the_results": {"notes": ["By Löwdin's projections, Ru's d orbitals hold 7.29 electrons, and dxy + dx²−y² − (dxz + dyz)/2 − dz² is +0.36, with z along the axis of Vzz. These counts move charge from anions to cations, so they compare only between sites with like neighbours, and to about 0.03 electron. A positive imbalance makes Vzz more positive, but uneven p orbitals, which aren't counted, often outweigh it."]}, "run_times": {"this_property": ["r²SCAN single point with electric field gradients (12 atoms, 1,152 k-points): 12 s on 16 vCPUs (AMD EPYC).", "r²SCAN single point with electric field gradients (12 atoms, 486 k-points): 18 s on 4 vCPUs (AMD EPYC).", "r²SCAN single point (12 atoms, 486 k-points): 27 s on 4 vCPUs (AMD EPYC).", "Together these used 6.2 vCPU-minutes."]}}